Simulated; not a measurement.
{"material": "monolayer PbI₂ on CuZn(110)", "family": "contacts to monolayer semiconductors", "design": {"channel": "PbI2", "contact": "CuZn", "face": null}, "system": "monolayer PbI₂ on CuZn(110)", "channel": "PbI₂", "contact": "CuZn", "contact_structure": "B2", "contact_face": "(110)", "method": "One unstrained sheet on a slab of the contact, relaxed in r²SCAN+rVV10 by our DFT code, with 0.1 eV of Gaussian smearing, from a structure that the learned potential PET-MAD had chosen and relaxed. The Fermi level and the electrostatic potential are from r²SCAN+rVV10 single points in our DFT code. The work of separation is from r²SCAN+rVV10 single points on the whole and its two parts, in our DFT code. The free sheet's HSE06 band edges, from our DFT code, with spin–orbit shifts from HSE06 runs with and without the coupling in our DFT code, are placed by the electrostatic potential at the sheet's innermost atoms. The values are the cells' weighted mean. The check against measurements used spin–orbit shifts from r²SCAN+rVV10 in VASP, and wasn't repeated with the shifts that are used here.", "check_against_measurements": {"summary": "Against published spectra of 18 monolayers on clean conductors (such as those of Bruix et al.), hole barriers were 0.20 eV off (root mean square, and 0.64 at worst), and the change from one channel to another 0.13 eV off, while three monolayer transistors' electron barriers (Xing et al. and Liu et al.) were 0.16 to 0.63 eV under the calculated ones. The change from one contact to another is much less sure: in those spectra it was 0.23 eV off, no better than predicting no change (0.20), and in devices, mostly of thicker flakes that were calculated as one sheet, it was 0.34 eV off against 0.42, a gain that rests on one laboratory's series, with only 5 of 14 large calculated changes measured at half their size or more. One more measured contact gave no result, as its relaxation didn't settle. A later comparison, with one spectrum each of MoSSe, WSSe, PtTe₂, phosphorene, arsenene and PbI₂ (such as that of Sakano et al.), was worse: their hole barriers were 0.38 eV off (0.73 for phosphorene), and a change of channel 0.41 eV, against 0.73 for predicting none. Beyond those, only the dichalcogenides of Mo and W, PtSe₂, InSe and GaSe were compared. The other properties, the metallic compounds and most of the other contacts weren't.", "properties": {"electron barrier": {"bar": "missed, with an error of 0.23 eV in a change of contact in spectra, against 0.20 for predicting no change, though it met the bar in devices and, over all the spectra, for a change of channel", "least_change_taken_as_resolved": "0.45 eV"}, "hole barrier": {"bar": "missed, with an error of 0.23 eV in a change of contact in spectra, against 0.20 for predicting no change, though it met the bar in devices and, over all the spectra, for a change of channel", "least_change_taken_as_resolved": "0.45 eV"}}, "failed": {"a barrier's change between two contacts, against spectra": "an error in a change of 0.23 eV, against a bar of 0.40 and 0.20 for predicting no change, though it beat that against devices"}}, "limits": "This is an ideal, clean and static contact to an undoped sheet, unlike a metal that is evaporated straight onto one. The free sheet's edges are moved rigidly, which leaves out the contact's screening of the gap and the mixing of their states. Barriers read from transistors can be far lower. Only pure Fe, Co and Ni have spin, and no charge density wave is looked for, though a contact's free top layer can relax into one. The sheet can shift one thin slab's work function by up to about 0.3 eV.", "definitions": "The electron barrier is the sheet's conduction edge less the Fermi level, and the hole barrier the Fermi level less its valence edge. The spacing is between the two facing planes of atoms. The work of separation parts the two without letting either relax.", "free_sheet": {"structure": "1T", "lattice_A": [4.556, 4.556], "ionisation_energy_eV": 6.732, "electron_affinity_eV": 4.278}, "values": {"electron_barrier_eV": null, "hole_barrier_eV": null, "work_function_of_slab_underside_eV": null, "vacuum_level_change_on_adding_sheet_eV": null, "rigid_work_of_separation_J_per_m2": null, "spacing_between_outer_planes_A": null}, "cells": [{"contact_thickness": "5 planes", "contact_strains": [-0.0201, -0.0399], "area_A2": 89.87, "weight": 0.5, "values": {"electron_barrier_eV": null, "hole_barrier_eV": null, "work_function_of_slab_underside_eV": null, "vacuum_level_change_on_adding_sheet_eV": null, "rigid_work_of_separation_J_per_m2": null, "spacing_between_outer_planes_A": null}, "largest_force_eV_per_A": 0.014, "structure_from_learned_potential": {"cell_A": [[0.0, 7.891, 0.0], [-11.389, -3.945, 0.0], [0.0, 0.0, 29.976]], "symbols": ["I", "Pb", "I", "I", "Pb", "I", "I", "Pb", "I", "I", "Pb", "I", "I", "Pb", "I", "Zn", "Zn", "Zn", "Zn", "Zn", "Zn", "Zn", "Zn", "Cu", "Cu", "Cu", "Cu", "Cu", "Cu", "Cu", "Cu", "Zn", "Zn", "Zn", "Zn", "Zn", "Zn", "Zn", "Zn", "Cu", "Cu", "Cu", "Cu", "Cu", "Cu", "Cu", "Cu", "Zn", "Zn", "Zn", "Zn", "Zn", "Zn", "Zn", "Zn", "Cu", "Cu", "Cu", "Cu", "Cu", "Cu", "Cu", "Cu", "Zn", "Zn", "Zn", "Zn", "Zn", "Zn", "Zn", "Zn", "Cu", "Cu", "Cu", "Cu", "Cu", "Cu", "Cu", "Cu", "Zn", "Zn", "Zn", "Zn", "Zn", "Zn", "Zn", "Zn", "Cu", "Cu", "Cu", "Cu", "Cu", "Cu", "Cu", "Cu"], "positions_A": [[-15.303, 4.541, 22.888], [-15.356, 7.166, 20.99], [-13.016, 5.877, 19.102], [-10.833, 4.54, 22.937], [-10.763, 7.168, 21.047], [-8.492, 5.838, 19.139], [-13.081, 8.484, 22.88], [-13.055, 11.11, 20.984], [-10.697, 9.799, 19.123], [-6.178, 4.535, 22.948], [-6.25, 7.167, 21.063], [-4.006, 5.878, 19.1], [-8.509, 8.482, 22.976], [-8.507, 11.119, 21.098], [-6.306, 9.79, 19.131], [-0.0, 3.946, 15.787], [0.007, 0.003, 15.79], [-2.841, 3.947, 15.79], [-2.848, 0.002, 15.791], [-5.696, 3.949, 15.787], [-5.689, -0.001, 15.789], [-8.54, 3.941, 15.784], [-8.537, 0.008, 15.79], [-1.416, 1.972, 16.155], [-1.425, 5.924, 16.047], [-4.264, 1.978, 16.048], [-4.271, 5.917, 16.154], [-7.121, 1.974, 16.143], [-7.106, -1.97, 16.089], [-9.955, 1.972, 16.146], [-9.972, -1.968, 16.081], [0.0, 5.918, 13.977], [0.0, 1.973, 13.977], [-2.847, 5.918, 13.977], [-2.847, 1.973, 13.977], [-5.695, -1.973, 13.977], [-5.695, 1.973, 13.977], [-8.542, -1.973, 13.977], [-8.542, 1.973, 13.977], [-1.424, 3.945, 13.487], [-1.424, 0.0, 13.487], [-4.271, 3.945, 13.487], [-4.271, 0.0, 13.487], [-7.118, 3.945, 13.487], [-7.118, 0.0, 13.487], [-9.966, 3.945, 13.487], [-9.966, 0.0, 13.487], [0.0, 0.0, 11.356], [0.0, 3.945, 11.356], [-2.847, 0.0, 11.356], [-2.847, 3.945, 11.356], [-5.695, 0.0, 11.356], [-5.695, 3.945, 11.356], [-8.542, 0.0, 11.356], [-8.542, 3.945, 11.356], [-1.424, 5.918, 11.845], [-1.424, 1.973, 11.845], [-4.271, 5.918, 11.845], [-4.271, 1.973, 11.845], [-7.118, -1.973, 11.845], [-7.118, 1.973, 11.845], [-9.966, -1.973, 11.845], [-9.966, 1.973, 11.845], [0.0, 1.973, 9.65], [0.0, 5.918, 9.65], [-2.847, 1.973, 9.65], [-2.847, 5.918, 9.65], [-5.695, 1.973, 9.65], [-5.695, -1.973, 9.65], [-8.542, 1.973, 9.65], [-8.542, -1.973, 9.65], [-1.424, 0.0, 9.176], [-1.424, 3.945, 9.176], [-4.271, 0.0, 9.176], [-4.271, 3.945, 9.176], [-7.118, 0.0, 9.176], [-7.118, 3.945, 9.176], [-9.966, 0.0, 9.176], [-9.966, 3.945, 9.176], [0.0, 3.945, 7.0], [0.0, 0.0, 7.0], [-2.847, 3.945, 7.0], [-2.847, 0.0, 7.0], [-5.695, 3.945, 7.0], [-5.695, 0.0, 7.0], [-8.542, 3.945, 7.0], [-8.542, 0.0, 7.0], [-1.424, 1.973, 7.502], [-1.424, 5.918, 7.502], [-4.271, 1.973, 7.502], [-4.271, 5.918, 7.502], [-7.118, 1.973, 7.502], [-7.118, -1.973, 7.502], [-9.966, 1.973, 7.502], [-9.966, -1.973, 7.502]]}, "structure_after_dft": {"cell_A": [[0.0, 7.891, 0.0], [-11.389, -3.945, 0.0], [0.0, 0.0, 29.976]], "symbols": ["I", "Pb", "I", "I", "Pb", "I", "I", "Pb", "I", "I", "Pb", "I", "I", "Pb", "I", "Zn", "Zn", "Zn", "Zn", "Zn", "Zn", "Zn", "Zn", "Cu", "Cu", "Cu", "Cu", "Cu", "Cu", "Cu", "Cu", "Zn", "Zn", "Zn", "Zn", "Zn", "Zn", "Zn", "Zn", "Cu", "Cu", "Cu", "Cu", "Cu", "Cu", "Cu", "Cu", "Zn", "Zn", "Zn", "Zn", "Zn", "Zn", "Zn", "Zn", "Cu", "Cu", "Cu", "Cu", "Cu", "Cu", "Cu", "Cu", "Zn", "Zn", "Zn", "Zn", "Zn", "Zn", "Zn", "Zn", "Cu", "Cu", "Cu", "Cu", "Cu", "Cu", "Cu", "Cu", "Zn", "Zn", "Zn", "Zn", "Zn", "Zn", "Zn", "Zn", "Cu", "Cu", "Cu", "Cu", "Cu", "Cu", "Cu", "Cu"], "positions_A": [[-15.309, 4.579, 22.984], [-15.343, 7.196, 21.087], [-13.03, 5.895, 19.189], [-10.829, 4.551, 23.025], [-10.78, 7.185, 21.147], [-8.502, 5.849, 19.268], [-13.085, 8.526, 22.982], [-13.059, 11.142, 21.082], [-10.728, 9.813, 19.239], [-6.182, 4.549, 23.029], [-6.232, 7.185, 21.152], [-3.986, 5.894, 19.193], [-8.508, 8.477, 23.055], [-8.506, 11.124, 21.187], [-6.278, 9.811, 19.244], [0.0, 3.943, 15.785], [-0.0, -0.001, 15.787], [-2.847, 3.944, 15.782], [-2.847, -0.002, 15.782], [-5.694, 3.945, 15.786], [-5.694, -0.002, 15.786], [-8.542, 3.945, 15.788], [-8.542, -0.003, 15.79], [-1.422, 1.971, 15.966], [-1.424, 5.916, 15.902], [-4.269, 1.971, 15.903], [-4.272, 5.916, 15.965], [-7.123, 1.971, 15.933], [-7.113, -1.973, 15.919], [-9.961, 1.972, 15.938], [-9.97, -1.974, 15.916], [0.0, 5.918, 13.872], [0.0, 1.973, 13.872], [-2.847, 5.918, 13.872], [-2.847, 1.973, 13.872], [-5.695, -1.973, 13.872], [-5.695, 1.973, 13.872], [-8.542, -1.973, 13.872], [-8.542, 1.973, 13.872], [-1.424, 3.945, 13.508], [-1.424, 0.0, 13.508], [-4.271, 3.945, 13.508], [-4.271, 0.0, 13.508], [-7.118, 3.945, 13.508], [-7.118, 0.0, 13.508], [-9.966, 3.945, 13.508], [-9.966, 0.0, 13.508], [0.0, 0.0, 11.388], [0.0, 3.945, 11.388], [-2.847, 0.0, 11.388], [-2.847, 3.945, 11.388], [-5.695, 0.0, 11.388], [-5.695, 3.945, 11.388], [-8.542, 0.0, 11.388], [-8.542, 3.945, 11.388], [-1.424, 5.918, 11.784], [-1.424, 1.973, 11.784], [-4.271, 5.918, 11.784], [-4.271, 1.973, 11.784], [-7.118, -1.973, 11.784], [-7.118, 1.973, 11.784], [-9.966, -1.973, 11.784], [-9.966, 1.973, 11.784], [0.0, 1.973, 9.624], [0.0, 5.918, 9.624], [-2.847, 1.973, 9.624], [-2.847, 5.918, 9.624], [-5.695, 1.973, 9.624], [-5.695, -1.973, 9.624], [-8.542, 1.973, 9.624], [-8.542, -1.973, 9.624], [-1.424, 0.0, 9.232], [-1.424, 3.945, 9.232], [-4.271, 0.0, 9.232], [-4.271, 3.945, 9.232], [-7.118, 0.0, 9.232], [-7.118, 3.945, 9.232], [-9.966, 0.0, 9.232], [-9.966, 3.945, 9.232], [0.0, 3.945, 7.072], [0.0, 0.0, 7.072], [-2.847, 3.945, 7.072], [-2.847, 0.0, 7.072], [-5.695, 3.945, 7.072], [-5.695, 0.0, 7.072], [-8.542, 3.945, 7.072], [-8.542, 0.0, 7.072], [-1.424, 1.973, 7.512], [-1.424, 5.918, 7.512], [-4.271, 1.973, 7.512], [-4.271, 5.918, 7.512], [-7.118, 1.973, 7.512], [-7.118, -1.973, 7.512], [-9.966, 1.973, 7.512], [-9.966, -1.973, 7.512]]}}, {"contact_thickness": "6 planes", "contact_strains": [-0.0201, -0.0399], "area_A2": 89.87, "weight": 0.5, "values": {"electron_barrier_eV": null, "hole_barrier_eV": null, "work_function_of_slab_underside_eV": null, "vacuum_level_change_on_adding_sheet_eV": null, "rigid_work_of_separation_J_per_m2": null, "spacing_between_outer_planes_A": null}, "largest_force_eV_per_A": 0.01, "structure_from_learned_potential": {"cell_A": [[0.0, 7.891, 0.0], [-11.389, -3.945, 0.0], [0.0, 0.0, 32.376]], "symbols": ["I", "Pb", "I", "I", "Pb", "I", "I", "Pb", "I", "I", "Pb", "I", "I", "Pb", "I", "Zn", "Zn", "Zn", "Zn", "Zn", "Zn", "Zn", "Zn", "Cu", "Cu", "Cu", "Cu", "Cu", "Cu", "Cu", "Cu", "Zn", "Zn", "Zn", "Zn", "Zn", "Zn", "Zn", "Zn", "Cu", "Cu", "Cu", "Cu", "Cu", "Cu", "Cu", "Cu", "Zn", "Zn", "Zn", "Zn", "Zn", "Zn", "Zn", "Zn", "Cu", "Cu", "Cu", "Cu", "Cu", "Cu", "Cu", "Cu", "Zn", "Zn", "Zn", "Zn", "Zn", "Zn", "Zn", "Zn", "Cu", "Cu", "Cu", "Cu", "Cu", "Cu", "Cu", "Cu", "Zn", "Zn", "Zn", "Zn", "Zn", "Zn", "Zn", "Zn", "Cu", "Cu", "Cu", "Cu", "Cu", "Cu", "Cu", "Cu", "Zn", "Zn", "Zn", "Zn", "Zn", "Zn", "Zn", "Zn", "Cu", "Cu", "Cu", "Cu", "Cu", "Cu", "Cu", "Cu"], "positions_A": [[-16.499, 2.573, 25.36], [-16.523, 5.2, 23.458], [-14.237, 3.887, 21.543], [-11.97, 2.575, 25.357], [-11.955, 5.201, 23.454], [-9.66, 3.878, 21.569], [-14.234, 6.516, 25.341], [-14.239, 9.147, 23.45], [-11.941, 7.836, 21.555], [-7.391, 2.562, 25.376], [-7.406, 5.202, 23.496], [-5.14, 3.887, 21.556], [-9.692, 6.508, 25.374], [-9.682, 9.149, 23.494], [-7.418, 7.821, 21.57], [0.007, 3.945, 18.376], [-0.008, 0.006, 18.353], [-2.849, 3.952, 18.349], [-2.847, 0.0, 18.376], [-5.702, 3.946, 18.376], [-5.69, 0.005, 18.355], [-8.535, 3.946, 18.353], [-8.549, 0.002, 18.352], [-1.428, 1.976, 17.822], [-1.42, 5.92, 17.823], [-4.268, 1.975, 17.822], [-4.276, 5.921, 17.823], [-7.118, 1.976, 17.821], [-7.114, -1.973, 17.819], [-9.97, 1.973, 17.819], [-9.965, -1.97, 17.821], [0.0, 5.918, 15.672], [0.0, 1.973, 15.672], [-2.847, 5.918, 15.672], [-2.847, 1.973, 15.672], [-5.695, -1.973, 15.672], [-5.695, 1.973, 15.672], [-8.542, -1.973, 15.672], [-8.542, 1.973, 15.672], [-1.424, 3.945, 16.17], [-1.424, 0.0, 16.17], [-4.271, 3.945, 16.17], [-4.271, 0.0, 16.17], [-7.118, 3.945, 16.17], [-7.118, 0.0, 16.17], [-9.966, 3.945, 16.17], [-9.966, 0.0, 16.17], [0.0, 0.0, 13.968], [0.0, 3.945, 13.968], [-2.847, 0.0, 13.968], [-2.847, 3.945, 13.968], [-5.695, 0.0, 13.968], [-5.695, 3.945, 13.968], [-8.542, 0.0, 13.968], [-8.542, 3.945, 13.968], [-1.424, 5.918, 13.487], [-1.424, 1.973, 13.487], [-4.271, 5.918, 13.487], [-4.271, 1.973, 13.487], [-7.118, -1.973, 13.487], [-7.118, 1.973, 13.487], [-9.966, -1.973, 13.487], [-9.966, 1.973, 13.487], [0.0, 1.973, 11.36], [0.0, 5.918, 11.36], [-2.847, 1.973, 11.36], [-2.847, 5.918, 11.36], [-5.695, 1.973, 11.36], [-5.695, -1.973, 11.36], [-8.542, 1.973, 11.36], [-8.542, -1.973, 11.36], [-1.424, 0.0, 11.836], [-1.424, 3.945, 11.836], [-4.271, 0.0, 11.836], [-4.271, 3.945, 11.836], [-7.118, 0.0, 11.836], [-7.118, 3.945, 11.836], [-9.966, 0.0, 11.836], [-9.966, 3.945, 11.836], [0.0, 3.945, 9.644], [0.0, 0.0, 9.644], [-2.847, 3.945, 9.644], [-2.847, 0.0, 9.644], [-5.695, 3.945, 9.644], [-5.695, 0.0, 9.644], [-8.542, 3.945, 9.644], [-8.542, 0.0, 9.644], [-1.424, 1.973, 9.179], [-1.424, 5.918, 9.179], [-4.271, 1.973, 9.179], [-4.271, 5.918, 9.179], [-7.118, 1.973, 9.179], [-7.118, -1.973, 9.179], [-9.966, 1.973, 9.179], [-9.966, -1.973, 9.179], [0.0, 5.918, 7.0], [0.0, 1.973, 7.0], [-2.847, 5.918, 7.0], [-2.847, 1.973, 7.0], [-5.695, -1.973, 7.0], [-5.695, 1.973, 7.0], [-8.542, -1.973, 7.0], [-8.542, 1.973, 7.0], [-1.424, 3.945, 7.499], [-1.424, 0.0, 7.499], [-4.271, 3.945, 7.499], [-4.271, 0.0, 7.499], [-7.118, 3.945, 7.499], [-7.118, 0.0, 7.499], [-9.966, 3.945, 7.499], [-9.966, 0.0, 7.499]]}, "structure_after_dft": {"cell_A": [[0.0, 7.891, 0.0], [-11.389, -3.945, 0.0], [0.0, 0.0, 32.376]], "symbols": ["I", "Pb", "I", "I", "Pb", "I", "I", "Pb", "I", "I", "Pb", "I", "I", "Pb", "I", "Zn", "Zn", "Zn", "Zn", "Zn", "Zn", "Zn", "Zn", "Cu", "Cu", "Cu", "Cu", "Cu", "Cu", "Cu", "Cu", "Zn", "Zn", "Zn", "Zn", "Zn", "Zn", "Zn", "Zn", "Cu", "Cu", "Cu", "Cu", "Cu", "Cu", "Cu", "Cu", "Zn", "Zn", "Zn", "Zn", "Zn", "Zn", "Zn", "Zn", "Cu", "Cu", "Cu", "Cu", "Cu", "Cu", "Cu", "Cu", "Zn", "Zn", "Zn", "Zn", "Zn", "Zn", "Zn", "Zn", "Cu", "Cu", "Cu", "Cu", "Cu", "Cu", "Cu", "Cu", "Zn", "Zn", "Zn", "Zn", "Zn", "Zn", "Zn", "Zn", "Cu", "Cu", "Cu", "Cu", "Cu", "Cu", "Cu", "Cu", "Zn", "Zn", "Zn", "Zn", "Zn", "Zn", "Zn", "Zn", "Cu", "Cu", "Cu", "Cu", "Cu", "Cu", "Cu", "Cu"], "positions_A": [[-16.503, 2.586, 25.382], [-16.53, 5.215, 23.491], [-14.245, 3.907, 21.59], [-11.986, 2.586, 25.384], [-11.956, 5.214, 23.491], [-9.668, 3.888, 21.61], [-14.245, 6.531, 25.364], [-14.242, 9.164, 23.482], [-11.938, 7.849, 21.602], [-7.395, 2.577, 25.403], [-7.415, 5.214, 23.519], [-5.158, 3.905, 21.6], [-9.701, 6.52, 25.403], [-9.682, 9.159, 23.523], [-7.435, 7.835, 21.609], [0.005, 3.945, 18.293], [-0.003, -0.001, 18.27], [-2.847, 3.943, 18.261], [-2.847, 0.0, 18.293], [-5.7, 3.945, 18.293], [-5.691, -0.002, 18.267], [-8.536, 3.944, 18.279], [-8.547, -0.001, 18.28], [-1.421, 1.971, 17.801], [-1.423, 5.917, 17.801], [-4.273, 1.972, 17.8], [-4.27, 5.916, 17.802], [-7.117, 1.971, 17.803], [-7.119, -1.974, 17.801], [-9.966, 1.972, 17.801], [-9.966, -1.974, 17.802], [0.0, 5.918, 15.674], [0.0, 1.973, 15.674], [-2.847, 5.918, 15.674], [-2.847, 1.973, 15.674], [-5.695, -1.973, 15.674], [-5.695, 1.973, 15.674], [-8.542, -1.973, 15.674], [-8.542, 1.973, 15.674], [-1.424, 3.945, 16.107], [-1.424, 0.0, 16.107], [-4.271, 3.945, 16.107], [-4.271, 0.0, 16.107], [-7.118, 3.945, 16.107], [-7.118, 0.0, 16.107], [-9.966, 3.945, 16.107], [-9.966, 0.0, 16.107], [0.0, 0.0, 13.933], [0.0, 3.945, 13.933], [-2.847, 0.0, 13.933], [-2.847, 3.945, 13.933], [-5.695, 0.0, 13.933], [-5.695, 3.945, 13.933], [-8.542, 0.0, 13.933], [-8.542, 3.945, 13.933], [-1.424, 5.918, 13.504], [-1.424, 1.973, 13.504], [-4.271, 5.918, 13.504], [-4.271, 1.973, 13.504], [-7.118, -1.973, 13.504], [-7.118, 1.973, 13.504], [-9.966, -1.973, 13.504], [-9.966, 1.973, 13.504], [0.0, 1.973, 11.386], [0.0, 5.918, 11.386], [-2.847, 1.973, 11.386], [-2.847, 5.918, 11.386], [-5.695, 1.973, 11.386], [-5.695, -1.973, 11.386], [-8.542, 1.973, 11.386], [-8.542, -1.973, 11.386], [-1.424, 0.0, 11.81], [-1.424, 3.945, 11.81], [-4.271, 0.0, 11.81], [-4.271, 3.945, 11.81], [-7.118, 0.0, 11.81], [-7.118, 3.945, 11.81], [-9.966, 0.0, 11.81], [-9.966, 3.945, 11.81], [0.0, 3.945, 9.638], [0.0, 0.0, 9.638], [-2.847, 3.945, 9.638], [-2.847, 0.0, 9.638], [-5.695, 3.945, 9.638], [-5.695, 0.0, 9.638], [-8.542, 3.945, 9.638], [-8.542, 0.0, 9.638], [-1.424, 1.973, 9.22], [-1.424, 5.918, 9.22], [-4.271, 1.973, 9.22], [-4.271, 5.918, 9.22], [-7.118, 1.973, 9.22], [-7.118, -1.973, 9.22], [-9.966, 1.973, 9.22], [-9.966, -1.973, 9.22], [0.0, 5.918, 7.051], [0.0, 1.973, 7.051], [-2.847, 5.918, 7.051], [-2.847, 1.973, 7.051], [-5.695, -1.973, 7.051], [-5.695, 1.973, 7.051], [-8.542, -1.973, 7.051], [-8.542, 1.973, 7.051], [-1.424, 3.945, 7.514], [-1.424, 0.0, 7.514], [-4.271, 3.945, 7.514], [-4.271, 0.0, 7.514], [-7.118, 3.945, 7.514], [-7.118, 0.0, 7.514], [-9.966, 3.945, 7.514], [-9.966, 0.0, 7.514]]}}], "notes_on_the_results": {"why_null": "Values of electron_barrier_eV, hole_barrier_eV, work_function_of_slab_underside_eV, vacuum_level_change_on_adding_sheet_eV, rigid_work_of_separation_J_per_m2 and spacing_between_outer_planes_A that aren't known to be sound are left out.", "notes": ["in the first cell, the slab has buckled inside, so that in one of its inner planes, which was built flat, two elements lie 0.40 Å apart in height", "in the second cell, the slab has buckled inside, so that in one of its inner planes, which was built flat, two elements lie 0.43 Å apart in height"]}, "run_times": ["starting structure from the learned potential PET-MAD, 2 runs (95 to 111 atoms): 83 to 109 s each on 16 vCPUs (AMD EPYC).", "r²SCAN+rVV10 relaxation in our DFT code (95 atoms): 2,161 s on 16 vCPUs (Intel Xeon).", "r²SCAN+rVV10 single point in our DFT code, 2 runs (95 to 111 atoms): 247 to 315 s each on 60 vCPUs (Intel Xeon).", "r²SCAN+rVV10 single points on the whole and its two parts in our DFT code (95 atoms): 820 s on 16 vCPUs (Intel Xeon).", "r²SCAN+rVV10 relaxation in our DFT code (111 atoms): 835 s on 60 vCPUs (Intel Xeon).", "r²SCAN+rVV10 single points on the whole and its two parts in our DFT code (111 atoms): 151 s on 60 vCPUs (AMD EPYC).", "HSE06 run on the free sheet of PbI₂ for its spin–orbit shifts, without the coupling, started from r²SCAN, in our DFT code (3 atoms): 760 s on 16 vCPUs (Intel Xeon).", "HSE06 run on the free sheet of PbI₂ for its spin–orbit shifts, with the coupling, started from r²SCAN, in our DFT code (3 atoms): 3,174 s on 16 vCPUs (Intel Xeon)."]}